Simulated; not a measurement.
{"formula": "Ag2H2F5", "space_group": "C2/m", "property": "refractive index and optical absorption", "method": {"name": "r²SCAN by independent particles, moved to HSE06's gap, without excitons, local fields, phonons or spin–orbit coupling", "program": "dft", "known_error": "We have no test on magnets, and in our tests on 54 other crystals with direct gaps over 1.2 eV, it missed the refractive index measured below the gap by 3% on average."}, "notes": ["The onsets share the error of HSE06's gap. We have no test on such magnets, and in our tests on 44 magnetic insulators of 3d metals HSE06 missed the measured gap by 0.7 eV on average.", "The remaining notes are on the crystal's structure and ground state.", "r²SCAN can choose the wrong magnetic order, or give one to a crystal that really has none."], "caution": "Some of these results are doubtful; see the notes after them.", "values": {"refractive_index_at_long_wavelengths": 2.75, "electronic_permittivity": 8.81, "refractive_index_at_589_nm": 0.78, "refractive_index_at_589_nm_by_polarisation": {"at 39° from c": 0.05, "at 47° from a": 1.1, "along b": 1.2}, "birefringence_at_long_wavelengths": 2.476, "birefringence_at_589_nm": 1.148, "abbe_number": null, "onset_of_direct_absorption_at_1_per_μm_eV": 0.74, "onset_above_band_gap_eV": 0.17, "onset_of_direct_absorption_at_10_per_μm_eV": 0.89, "direct_absorption_at_589_nm_per_μm": null, "efficiency_of_an_ideal_solar_cell_0.5_μm_thick_by_direct_absorption_percent": 15.3}, "structure": {"cell": {"a": 14.248, "b": 4.79, "c": 3.538, "beta": 97.8}, "sites": [["Ag", "4i", 0.1074, 0, 0.6282], ["H", "4i", 0.296, 0, 0.2806], ["F", "2a", 0, 0, 0], ["F", "4i", 0.2065, 0, 0.2131], ["F", "4i", 0.3696, 0, 0.336]], "relaxed_in": "r²SCAN", "starting_structure": "a calculated one from the Alexandria database"}, "ground_state": {"method": "r²SCAN", "program": "dft", "energy_above_hull_meV_per_atom": 46, "magnetic_order": "antiferromagnetic"}, "notes_on_the_results": {"notes": ["Every transition is moved up by 0.39 eV, which makes the least direct gap 0.74 eV, as in HSE06. The band gap in HSE06 is 0.57 eV, and without phonons nothing is absorbed between the two.", "The transition across r²SCAN's least direct gap is weak: its Kane energy 2|p|²/m is 0.30 eV, as a mean over polarisations. No transition at that point up to 3.0 eV higher has a mean Kane energy of 1 eV.", "Some polarisation reaches 1 per μm at 0.74 eV, and at 0.91 eV all of them do, a spread of 0.17 eV. The first polarisation lies at 27° from c and the last along b, 90° apart.", "Up to 8 eV, the mean ε₂, smoothed by 0.1 eV, has peaks of 23 at 1.1 eV and 0.62 at 5.2 eV.", "Light of 589 nm lies above the direct gap, so the index there is the real part of a complex one, which we haven't tested and which can change fast with the wavelength. The mean index rises by 0.3682 from 656 to 486 nm, for an Abbe number of -0.6, which doesn't count, since the crystal absorbs at or near those wavelengths.", "The mean indices, the absorption, its onsets and the efficiency are from n and k averaged over the three principal polarisations, whose permittivities are the eigenvalues of the complex tensor. The electronic permittivity is the mean of those eigenvalues in the static limit, and so needn't be the mean index squared. At 589 nm the three polarisations have indices of 0.05, 1.10 and 1.20, and coefficients 4πk/λ of 39, 1.3 and 1.8 per μm. The onsets that are given for single polarisations are for linear ones, which needn't be these. Where the polarisations differ much, a real film or powder can be far from their mean, depending on its grains' size and orientation. For the first polarisation, ε₁ is negative, and a flat face would reflect 95% of the light, so the coefficient says how fast light dies away inside the crystal, and not how much of a beam is absorbed. No mean absorption is given at that wavelength, since at least one polarisation both absorbs and has a negative ε₁, with a reflectance of over 90%, so its coefficient is no fair measure of its absorption. Strong transitions at lower photon energies push at least one polarisation's ε₁ near or below zero there. Local fields and those transitions' lifetimes would move and weaken that resonance, so the values at this wavelength are only rough.", "Sunlight (AM1.5G) offers 63.8 mA/cm² above the band gap of 0.57 eV, of which a film 500 nm thick on a mirror, with no reflection at its front, absorbs 55.3 by direct transitions. With only the radiative loss of a perfect absorber with that gap, a film's efficiency would be 15.3%. That is as uncertain as the absorption near the edge.", "At photon energies where a polarisation has a negative ε₁ and an ε₂ under 0.05, it reflects light and hardly absorbs it, so its k counts as zero in the absorption, the onsets and the efficiency.", "The shift exceeds the gap that it corrects, so the strength of the absorption near the edge is uncertain. Where that absorption is strong, the index is uncertain too, even at long wavelengths. In a magnet one shift for all transitions is crude, and those within an ion's own shell, which colour many such crystals, are missing.", "The remaining notes are on the crystal's structure and ground state.", "The crystal's relaxation began in space group Immm with 9 atoms in the primitive cell, and didn't keep that symmetry.", "In r²SCAN, a gap as narrow as this crystal's is often half the real one, or less."]}, "run_times": {"this_property": ["HSE06 single point with band energies, 3 runs (18 atoms, 36 k-points, spin-polarised): from 19 s to 54 s (both of those: bands at 3 k-points) on 16 vCPUs, summing to 1.9 min.", "PBEsol+U single point, 2 runs (18 atoms, 10 k-points, spin-polarised): 4 to 10 s each on 4 vCPUs (Intel Xeon).", "PBEsol+U search for the lowest filling of the orbitals (18 atoms, 10 k-points, spin-polarised, light settings): 10 s on 4 vCPUs (Intel Xeon).", "r²SCAN single point with independent-particle optics (18 atoms, 400 k-points, 200-point k-mesh for the optics, 128 bands, k·p interpolation between the k-points, spin-polarised): 46 s on 16 vCPUs (AMD EPYC).", "r²SCAN single point with independent-particle optics (18 atoms, 400 k-points, 1 k-point for the optics, 21 empty bands, spin-polarised): 22 s on 16 vCPUs (AMD EPYC).", "Together these used 50 vCPU-minutes."]}}